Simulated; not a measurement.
{"formula": "CdZn2Se3", "space_group": "Cc", "property": "shifts of the vibrations at Γ with pressure", "method": {"name": "harmonic modes at Γ, from force constants by displacements in r²SCAN+rVV10, in cells with 2% less and more volume, with the shape and atoms relaxed", "program": "The DFT code, with our own scripts for the modes and their slopes", "known_error": "In our tests on 14 insulators without moments, half of 62 measured slopes, all under 10 cm⁻¹ per GPa, were met within 0.4, and nine in ten within 1.1."}, "notes": ["A Grüneisen parameter is −d ln ν/d ln V, and a slope is that times the frequency over the bulk modulus, both at zero pressure and 0 K.", "Under 50 cm⁻¹ neither a Grüneisen parameter nor a slope counts as a value, since a small error in the forces can change them much.", "In our tests, two codes' Grüneisen parameters differed by up to 0.15 for lines above 170 cm⁻¹, and mostly by up to 0.4 for those from 90 to 150, and none under 90 was compared. For a line near 90 cm⁻¹ that pressure softens fast, they were −5.9 and −4.4.", "Polar modes are taken at their transverse frequencies.", "The cell's angles change too, so the axes' changes needn't add up to the volume's.", "The remaining notes are on the crystal's structure and ground state.", "The gap in r²SCAN+rVV10 is typically 20 to 30% too narrow, by our tests."], "values": {"highest_mode_slope_cm-1_per_GPa": 6.8, "highest_mode_gruneisen_parameter": 1.9, "least_gruneisen_parameter_of_modes_from_50_cm-1": -1.7, "modes": [{"frequency_cm-1": 42, "symmetry": "A″", "allowed_in": "Raman and infrared", "gruneisen_parameter": null, "slope_cm-1_per_GPa": null, "kinetic_energy_and_motion": "Cd 47%, Se 38%, Zn 15%"}, {"frequency_cm-1": 44, "symmetry": "A′", "allowed_in": "Raman and infrared", "gruneisen_parameter": null, "slope_cm-1_per_GPa": null, "kinetic_energy_and_motion": "Cd 40%, Se 40%, Zn 20%"}, {"frequency_cm-1": 52, "symmetry": "A″", "allowed_in": "Raman and infrared", "gruneisen_parameter": -1.7, "slope_cm-1_per_GPa": -1.4, "kinetic_energy_and_motion": "Cd 43%, Se 35%, Zn 22%"}, {"frequency_cm-1": 57, "symmetry": "A′", "allowed_in": "Raman and infrared", "gruneisen_parameter": -1.3, "slope_cm-1_per_GPa": -1.1, "kinetic_energy_and_motion": "Se 36%, Cd 35%, Zn 29%"}, {"frequency_cm-1": 64, "symmetry": "A′", "allowed_in": "Raman and infrared", "gruneisen_parameter": -0.8, "slope_cm-1_per_GPa": -0.8, "kinetic_energy_and_motion": "Zn 41%, Se 35%, Cd 25%"}, {"frequency_cm-1": 67, "symmetry": "A″", "allowed_in": "Raman and infrared", "gruneisen_parameter": -0.9, "slope_cm-1_per_GPa": -0.9, "kinetic_energy_and_motion": "Zn 49%, Se 37%"}, {"frequency_cm-1": 77, "symmetry": "A″", "allowed_in": "Raman and infrared", "gruneisen_parameter": -0.2, "slope_cm-1_per_GPa": -0.3, "kinetic_energy_and_motion": "Zn 36%, Cd 34%, Se 30%"}, {"frequency_cm-1": 80, "symmetry": "A′", "allowed_in": "Raman and infrared", "gruneisen_parameter": -0.4, "slope_cm-1_per_GPa": -0.5, "kinetic_energy_and_motion": "Zn 43%, Se 33%, Cd 24%"}, {"frequency_cm-1": 86, "symmetry": "A′", "allowed_in": "Raman and infrared", "gruneisen_parameter": -0.3, "slope_cm-1_per_GPa": -0.4, "kinetic_energy_and_motion": "Zn 54%, Se 33%"}, {"frequency_cm-1": 87, "symmetry": "A″", "allowed_in": "Raman and infrared", "gruneisen_parameter": -0.2, "slope_cm-1_per_GPa": -0.3, "kinetic_energy_and_motion": "Zn 55%, Se 33%"}, {"frequency_cm-1": 149, "symmetry": "A″", "allowed_in": "Raman and infrared", "gruneisen_parameter": 0.8, "slope_cm-1_per_GPa": 2.0, "kinetic_energy_and_motion": "Zn 40%, Cd 38%, Se 23%"}, {"frequency_cm-1": 150, "symmetry": "A′", "allowed_in": "Raman and infrared", "gruneisen_parameter": 1.2, "slope_cm-1_per_GPa": 2.8, "kinetic_energy_and_motion": "Zn 38%, Se 35%, Cd 27%"}, {"frequency_cm-1": 157, "symmetry": "A″", "allowed_in": "Raman and infrared", "gruneisen_parameter": 1.2, "slope_cm-1_per_GPa": 3.0, "kinetic_energy_and_motion": "Zn 52%, Se 30%, Cd 18%"}, {"frequency_cm-1": 158, "symmetry": "A′", "allowed_in": "Raman and infrared", "gruneisen_parameter": 1.1, "slope_cm-1_per_GPa": 2.8, "kinetic_energy_and_motion": "Zn 53%, Se 28%, Cd 19%"}, {"frequency_cm-1": 161, "symmetry": "A″", "allowed_in": "Raman and infrared", "gruneisen_parameter": 0.9, "slope_cm-1_per_GPa": 2.2, "kinetic_energy_and_motion": "Se 52%, Zn 41%"}, {"frequency_cm-1": 177, "symmetry": "A′", "allowed_in": "Raman and infrared", "gruneisen_parameter": 1.38, "slope_cm-1_per_GPa": 3.9, "kinetic_energy_and_motion": "Se 76%, Cd 21%"}, {"frequency_cm-1": 178, "symmetry": "A″", "allowed_in": "Raman and infrared", "gruneisen_parameter": 1.46, "slope_cm-1_per_GPa": 4.1, "kinetic_energy_and_motion": "Se 71%, Cd 16%"}, {"frequency_cm-1": 184, "symmetry": "A′", "allowed_in": "Raman and infrared", "gruneisen_parameter": 1.51, "slope_cm-1_per_GPa": 4.4, "kinetic_energy_and_motion": "Se 67%, Cd 23%"}, {"frequency_cm-1": 187, "symmetry": "A″", "allowed_in": "Raman and infrared", "gruneisen_parameter": 1.56, "slope_cm-1_per_GPa": 4.7, "kinetic_energy_and_motion": "Se 77%, Cd 18%"}, {"frequency_cm-1": 188, "symmetry": "A′", "allowed_in": "Raman and infrared", "gruneisen_parameter": 1.57, "slope_cm-1_per_GPa": 4.7, "kinetic_energy_and_motion": "Se 73%, Cd 18%"}, {"frequency_cm-1": 190, "symmetry": "A″", "allowed_in": "Raman and infrared", "gruneisen_parameter": 1.54, "slope_cm-1_per_GPa": 4.7, "kinetic_energy_and_motion": "Se 64%, Cd 18%, Zn 18%"}, {"frequency_cm-1": 195, "symmetry": "A″", "allowed_in": "Raman and infrared", "gruneisen_parameter": 1.82, "slope_cm-1_per_GPa": 5.7, "kinetic_energy_and_motion": "Se 53%, Zn 44%; stretches Zn–Se"}, {"frequency_cm-1": 200, "symmetry": "A′", "allowed_in": "Raman and infrared", "gruneisen_parameter": 1.72, "slope_cm-1_per_GPa": 5.5, "kinetic_energy_and_motion": "Se 57%, Zn 42%; stretches Zn–Se"}, {"frequency_cm-1": 201, "symmetry": "A′", "allowed_in": "Raman and infrared", "gruneisen_parameter": 1.97, "slope_cm-1_per_GPa": 6.3, "kinetic_energy_and_motion": "Zn 52%, Se 47%; stretches Zn–Se"}, {"frequency_cm-1": 204, "symmetry": "A″", "allowed_in": "Raman and infrared", "gruneisen_parameter": 1.71, "slope_cm-1_per_GPa": 5.6, "kinetic_energy_and_motion": "Se 52%, Zn 44%; stretches Zn–Se"}, {"frequency_cm-1": 205, "symmetry": "A′", "allowed_in": "Raman and infrared", "gruneisen_parameter": 1.86, "slope_cm-1_per_GPa": 6.1, "kinetic_energy_and_motion": "Se 55%, Zn 44%; stretches Zn–Se"}, {"frequency_cm-1": 207, "symmetry": "A″", "allowed_in": "Raman and infrared", "gruneisen_parameter": 1.89, "slope_cm-1_per_GPa": 6.2, "kinetic_energy_and_motion": "Se 64%, Zn 35%; stretches Zn–Se"}, {"frequency_cm-1": 210, "symmetry": "A″", "allowed_in": "Raman and infrared", "gruneisen_parameter": 2.01, "slope_cm-1_per_GPa": 6.7, "kinetic_energy_and_motion": "Se 61%, Zn 39%; stretches Zn–Se"}, {"frequency_cm-1": 211, "symmetry": "A′", "allowed_in": "Raman and infrared", "gruneisen_parameter": 2.05, "slope_cm-1_per_GPa": 6.9, "kinetic_energy_and_motion": "Se 57%, Zn 42%; stretches Zn–Se"}, {"frequency_cm-1": 216, "symmetry": "A″", "allowed_in": "Raman and infrared", "gruneisen_parameter": 1.91, "slope_cm-1_per_GPa": 6.5, "kinetic_energy_and_motion": "Se 68%, Zn 29%; stretches Zn–Se"}, {"frequency_cm-1": 218, "symmetry": "A′", "allowed_in": "Raman and infrared", "gruneisen_parameter": 1.88, "slope_cm-1_per_GPa": 6.5, "kinetic_energy_and_motion": "Se 66%, Zn 31%; stretches Zn–Se"}, {"frequency_cm-1": 224, "symmetry": "A′", "allowed_in": "Raman and infrared", "gruneisen_parameter": 1.86, "slope_cm-1_per_GPa": 6.6, "kinetic_energy_and_motion": "Se 64%, Zn 35%; stretches Zn–Se"}, {"frequency_cm-1": 225, "symmetry": "A″", "allowed_in": "Raman and infrared", "gruneisen_parameter": 1.9, "slope_cm-1_per_GPa": 6.8, "kinetic_energy_and_motion": "Se 64%, Zn 35%; stretches Zn–Se"}], "bulk_modulus_GPa": 63, "percent_change_of_axes_for_1_percent_of_volume": {"a": 0.34, "b": 0.32, "c": 0.35}}, "structure": {"cell": {"a": 7.084, "b": 12.316, "c": 7.061, "beta": 109.12}, "sites": [["Cd", "4a", 0, 0.0866, 0], ["Zn", "4a", 0.0004, 0.4169, 0.0027], ["Zn", "4a", 0.0014, 0.2546, 0.5036], ["Se", "4a", 0.1069, 0.4185, 0.37], ["Se", "4a", 0.1348, 0.2615, 0.8719], ["Se", "4a", 0.1373, 0.0938, 0.3931]], "relaxed_in": "r²SCAN+rVV10", "starting_structure": "a calculated one from the Alexandria database"}, "ground_state": {"method": "r²SCAN+rVV10", "program": "dft", "energy_above_hull_meV_per_atom": 7, "magnetic_order": "none"}, "notes_on_the_results": {"notes": ["A separate calculation of its harmonic spectrum, by frozen waves, found no imaginary mode at its own wavevectors."]}, "run_times": {"this_property": ["r²SCAN+rVV10 relaxation in a fixed cell, 7 runs (12 atoms, 135 k-points): from 21 s (1 step) to 35 s (4 steps) on 16 vCPUs (AMD EPYC), summing to 3.5 min.", "r²SCAN+rVV10 finite-difference Γ-point phonons with their ground state, 3 runs (12 atoms, 60 k-points): 4.1 to 7.6 min each on 16 vCPUs (Intel Xeon), summing to 17 min.", "Together these used 5.5 vCPU-hours."]}}